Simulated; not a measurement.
{"material": "amorphous Si₉₀B₁₀ oxynitride with 85% N", "family": "silicate glasses and oxynitrides", "design": {"base": "Si", "second": "B", "second_percent": 10, "third": null, "third_percent": 0, "fourth": null, "fourth_percent": 0, "nitrogen": 85}, "nominal_atomic_percent": {"B": 4.22, "N": 49.11, "O": 8.67, "Si": 38.0}, "method": "One cell of this glass, which learned potentials quenched from the melt and DFT then relaxed. One cell's values scatter about the glass's. Springs kept the hot anions from pairing. So fast a quench leaves more disorder than a real glass has, and the composition may really crystallise or unmix. VASP then calculated the cells in r²SCAN+rVV10 at one k-point, without spin. A cell counts as relaxed if no force is over 0.15 eV/Å. A learned potential proposes how the ions follow a strain or a field, and directions in which it slides are pinned. That can leave one cell's modulus a fifth too high. The moduli are Voigt's averages, an upper bound. Neighbours are counted within 1.32 times the cation's usual distance to its three nearest anions, and their means are over the cations. The mean bond length averages each kind of bond's median. The formation energy is from the elements' crystals and molecules, whose runs had their own cutoff and k-meshes, with no correction. The electrons' responses are plain r²SCAN's. The spectrum is of independent electrons on a finer mesh, with the empty bands raised by HSE06's shift. Tauc's line is fitted where α is 30,000 to 200,000 per cm, and no gap is given where it ends well below the cells' lowest transitions. The index is at 633 nm, from ε∞ in a finite field, with that spectrum's dispersion.", "check_against_measurements": {"summary": "Against measurements on dense films and bulk glasses of oxides and oxynitrides, this method's mean error, and its root-mean-square error in a change, were: density 1% low and 5% (45 cases); Young's modulus 18% low and 21% (29 cases); index 1% high and 3% (34 cases); dielectric constant κ 3% low and 37% (76 cases); Tauc gap 13% low and 23% (31 cases, and 1 with no value). Over amorphous materials of all sorts, they were 1% high and 2% for 50 bond lengths, and 1% high and 13% for 53 coordination numbers. No formation energy or thermal conductivity was compared.", "properties": {"density": {"bar": "met", "least_change_taken_as_resolved": "12%"}, "Young's modulus": {"bar": "missed, with an error in a change of 21% (23% among films), against a bar of 11% and 64% for predicting no change", "least_change_taken_as_resolved": "26%"}, "refractive index": {"bar": "missed, with an error in a change of 4.1% among films, against a bar of 3.5% and 19% for predicting no change", "least_change_taken_as_resolved": "7%"}, "dielectric constant κ": {"bar": "missed, with an error in a change of 37% (45% among films), against a bar of 15% and 90% for predicting no change", "least_change_taken_as_resolved": "45%"}, "Tauc gap": {"bar": "missed, with an error in a change of 23%, against a bar of 9% and 39% for predicting no change", "least_change_taken_as_resolved": "26%"}, "mean bond length": {"bar": "missed, with an error in a change of 2.7% among films, against a bar of 2% and 22% for predicting no change", "least_change_taken_as_resolved": "4%"}, "mean coordination number": {"bar": "missed, with an error in a change of 13% (15% among films), against a bar of 10% and 69% for predicting no change", "least_change_taken_as_resolved": "17%"}}}, "atoms_in_the_cell": {"B": 4, "N": 50, "O": 9, "Si": 39}, "density_g_per_cm3": 3.027, "youngs_modulus_gpa": 257.05, "mean_coordination": 3.93, "mean_bond_length_angstrom": 1.71, "formation_energy_ev_per_atom": -1.3, "static_dielectric_constant": 8.011, "refractive_index": 1.989, "tauc_gap_ev": 4.371, "bulk_modulus_gpa": 171.611, "shear_modulus_gpa": 102.791, "electronic_dielectric_constant": 3.847, "hse06_gap_between_levels_at_gamma_ev": 3.866, "failures": [], "structure_from_the_learned_potential": {"cubic_cell_side_angstrom": 10.289, "positions_angstrom": {"B": [[0.177, 3.478, 5.961], [10.104, 1.807, 4.139], [3.146, 5.055, 8.438], [5.817, 8.228, 2.228]], "N": [[5.162, 7.217, 3.057], [8.792, 0.42, 9.456], [9.142, 3.234, 6.505], [7.181, 8.035, 1.797], [9.983, 1.6, 2.63], [1.065, 6.939, 7.654], [4.81, 4.29, 1.822], [7.428, 2.698, 8.61], [2.307, 4.663, 3.647], [9.662, 9.204, 1.795], [5.563, 9.152, 7.524], [2.515, 0.6, 5.952], [4.09, 4.853, 9.552], [5.076, 1.458, 7.216], [8.405, 8.584, 4.465], [7.534, 0.347, 2.899], [1.772, 0.326, 1.11], [9.189, 6.754, 0.516], [3.462, 5.591, 7.088], [1.317, 0.025, 8.708], [7.652, 10.219, 6.874], [0.723, 2.7, 4.844], [1.443, 7.342, 5.263], [3.118, 8.974, 3.836], [5.173, 7.075, 8.554], [7.006, 5.782, 9.974], [5.469, 9.804, 4.8], [6.427, 0.17, 9.735], [7.26, 2.38, 1.137], [4.487, 1.559, 0.908], [5.833, 4.583, 7.504], [6.584, 2.622, 5.758], [7.858, 7.961, 8.538], [5.229, 9.579, 2.056], [5.521, 2.067, 3.329], [0.902, 7.17, 2.62], [2.675, 2.407, 8.083], [0.026, 2.632, 9.015], [2.897, 8.578, 7.358], [8.232, 3.154, 3.689], [9.113, 1.107, 4.976], [5.323, 4.801, 4.589], [3.794, 9.376, 9.854], [7.224, 5.373, 2.409], [2.645, 1.665, 3.255], [0.113, 9.395, 6.484], [2.331, 3.065, 0.62], [9.272, 5.159, 8.448], [1.789, 4.789, 8.912], [6.536, 6.832, 6.091]], "O": [[2.292, 5.617, 1.246], [3.692, 2.849, 5.347], [0.863, 4.502, 6.485], [8.603, 5.699, 4.538], [1.247, 8.197, 0.108], [4.117, 7.142, 5.493], [10.049, 4.811, 2.485], [9.054, 7.1, 6.456], [0.982, 9.835, 3.732]], "Si": [[7.594, 6.47, 1.174], [5.577, 5.482, 9.035], [2.589, 7.01, 6.588], [5.551, 2.698, 1.7], [8.188, 2.528, 5.301], [1.325, 5.443, 2.583], [5.077, 5.66, 6.187], [2.088, 9.542, 10.08], [8.934, 3.488, 8.198], [4.236, 8.535, 8.403], [8.017, 7.029, 5.239], [2.274, 3.149, 4.187], [10.266, 0.974, 8.993], [5.312, 3.09, 4.693], [0.232, 7.684, 6.426], [4.555, 8.254, 4.365], [1.717, 9.819, 7.083], [8.909, 9.895, 5.701], [8.224, 9.072, 2.756], [5.873, 0.345, 3.314], [6.428, 7.684, 7.563], [8.246, 1.864, 2.515], [5.027, 10.264, 0.449], [0.44, 0.158, 2.192], [3.366, 4.495, 0.782], [7.605, 9.667, 8.62], [2.821, 1.684, 1.48], [5.929, 0.096, 6.451], [7.449, 1.543, 9.914], [3.442, 1.833, 6.812], [8.6, 4.757, 3.232], [1.613, 8.128, 3.802], [8.462, 6.446, 9.249], [5.556, 5.457, 3.005], [0.613, 5.375, 7.883], [6.155, 2.899, 7.424], [2.528, 0.245, 4.261], [1.766, 3.126, 9.228], [0.111, 7.75, 1.184]]}}, "structure_relaxed_by_dft": {"cubic_cell_side_angstrom": 10.284, "positions_angstrom": {"B": [[0.181, 3.469, 5.964], [10.102, 1.81, 4.128], [3.149, 5.046, 8.423], [5.813, 8.218, 2.225]], "N": [[5.156, 7.205, 3.052], [8.777, 0.418, 9.443], [9.149, 3.214, 6.521], [7.178, 8.032, 1.804], [9.982, 1.599, 2.619], [1.067, 6.939, 7.64], [4.799, 4.287, 1.824], [7.42, 2.697, 8.612], [2.319, 4.671, 3.645], [9.659, 9.199, 1.783], [5.577, 9.155, 7.545], [2.521, 0.596, 5.946], [4.093, 4.832, 9.548], [5.07, 1.455, 7.213], [8.404, 8.582, 4.461], [7.527, 0.347, 2.891], [1.779, 0.322, 1.111], [9.183, 6.751, 0.519], [3.47, 5.594, 7.082], [1.317, 0.024, 8.712], [7.65, 10.215, 6.867], [0.725, 2.699, 4.841], [1.444, 7.347, 5.257], [3.112, 8.974, 3.825], [5.169, 7.069, 8.56], [7.003, 5.77, 9.969], [5.464, 9.793, 4.804], [6.417, 0.174, 9.744], [7.258, 2.381, 1.14], [4.48, 1.562, 0.915], [5.827, 4.579, 7.495], [6.583, 2.628, 5.757], [7.854, 7.955, 8.542], [5.227, 9.572, 2.059], [5.518, 2.069, 3.33], [0.898, 7.168, 2.617], [2.653, 2.406, 8.075], [0.019, 2.632, 9.037], [2.902, 8.575, 7.36], [8.239, 3.153, 3.694], [9.106, 1.108, 4.957], [5.313, 4.795, 4.587], [3.794, 9.369, 9.855], [7.212, 5.361, 2.405], [2.645, 1.671, 3.251], [0.118, 9.395, 6.477], [2.325, 3.066, 0.62], [9.27, 5.158, 8.445], [1.791, 4.789, 8.897], [6.533, 6.816, 6.096]], "O": [[2.286, 5.613, 1.239], [3.691, 2.85, 5.354], [0.858, 4.514, 6.47], [8.597, 5.708, 4.523], [1.253, 8.184, 0.098], [4.115, 7.144, 5.483], [10.041, 4.811, 2.473], [9.048, 7.099, 6.456], [0.976, 9.833, 3.726]], "Si": [[7.589, 6.464, 1.176], [5.574, 5.47, 9.03], [2.594, 7.008, 6.576], [5.552, 2.698, 1.699], [8.187, 2.526, 5.311], [1.321, 5.443, 2.581], [5.074, 5.658, 6.172], [2.089, 9.536, 10.072], [8.93, 3.484, 8.209], [4.237, 8.529, 8.404], [8.012, 7.032, 5.236], [2.267, 3.152, 4.183], [10.259, 0.969, 9.007], [5.312, 3.086, 4.692], [0.23, 7.681, 6.416], [4.548, 8.253, 4.351], [1.717, 9.819, 7.086], [8.912, 9.898, 5.698], [8.225, 9.073, 2.752], [5.87, 0.345, 3.315], [6.429, 7.674, 7.566], [8.246, 1.862, 2.514], [5.018, 10.264, 0.454], [0.438, 0.159, 2.181], [3.365, 4.491, 0.781], [7.58, 9.663, 8.615], [2.812, 1.688, 1.481], [5.93, 0.093, 6.452], [7.442, 1.541, 9.913], [3.436, 1.83, 6.814], [8.59, 4.753, 3.226], [1.611, 8.127, 3.795], [8.462, 6.444, 9.247], [5.545, 5.451, 3.003], [0.614, 5.378, 7.871], [6.149, 2.893, 7.424], [2.529, 0.25, 4.255], [1.754, 3.132, 9.229], [0.115, 7.748, 1.177]]}}, "run_times": ["melt and quench on the learned potential PET-MAD-S 1.6 (with VASP's single points, to correct its pressure), 6 runs (97 to 104 atoms): 5,908 to 11,233 s each on 4 vCPUs (AMD EPYC).", "r²SCAN+rVV10 relaxation in VASP, 6 runs (97 to 104 atoms): 244 to 436 s each on 16 vCPUs (AMD EPYC, Intel Xeon).", "r²SCAN response to a field in VASP, 4 runs (97 to 104 atoms): 385 to 1,206 s each on 16 vCPUs (AMD EPYC, Intel Xeon).", "r²SCAN+rVV10 force constants in VASP, 4 runs (97 to 104 atoms): 518 to 547 s each on 16 vCPUs (AMD EPYC).", "r²SCAN+rVV10 elastic constants in VASP, 6 runs (97 to 104 atoms): 432 to 785 s each on 16 vCPUs (AMD EPYC, Intel Xeon).", "HSE06 levels in VASP, 4 runs (97 to 104 atoms): 72 to 151 s each on 16 vCPUs (AMD EPYC, Intel Xeon).", "r²SCAN optical spectrum in VASP, 4 runs (97 to 104 atoms): 232 to 619 s each on 16 vCPUs (AMD EPYC, Intel Xeon)."]}